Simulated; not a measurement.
{"formula": "Na3Np2TcN6", "space_group": "C2/m", "property": "effective masses", "method": {"name": "r²SCAN without spin–orbit coupling or phonons, as the bare bands' conductivity masses, averaged over each edge's carriers at 300 K", "program": "The DFT code and BoltzTraP2 26.3.1", "known_error": "We have no test on magnets or on f bands, whose masses depend strongly on the functional."}, "notes": ["A carrier's mass is the harmonic mean over directions.", "The distance to the next band is the least at one k-point, among the states within 0.1 eV of the edge.", "The moments are held in their order, which a real crystal may have lost at 300 K. Another order, even of nearly the same energy, can halve or double a heavy mass.", "Values are capped at 50 mₑ. A heavier mass is only rough, and the interpolation's noise can make it far too light.", "In reality an actinide's 5f bands are much changed by spin–orbit coupling and by correlation, which are left out, so the figures for any edge that is made of them are only a rough guide.", "The remaining notes are on the crystal's structure and ground state.", "A partly filled 5f shell has several states in r²SCAN, and a calculation can end in one that is up to 0.1 eV per atom above the lowest, with another gap and another ranking of the magnetic orders.", "The ground state's moments on neptunium are the spins alone, without the orbital moments that spin–orbit coupling brings. The real moments on neptunium, and their order, may be quite different, or they may vanish.", "r²SCAN puts the filled 5f levels of neptunium too high and the empty ones too low, so the real gap may be much wider than r²SCAN's.", "With spin–orbit coupling a gap in r²SCAN is usually too narrow, so it needn't be nearer the real one than the gap without.", "r²SCAN can choose the wrong magnetic order, or give one to a crystal that really has none."], "caution": "Some of these results are doubtful; see the notes after them.", "structure": {"cell": {"a": 5.666, "b": 10.048, "c": 5.889, "beta": 107.25}, "sites": [["Na", "2a", 0, 0, 0], ["Na", "4g", 0, 0.3425, 0], ["Np", "4h", 0, 0.1642, 0.5], ["Tc", "2d", 0, 0.5, 0.5], ["N", "4i", 0.2387, 0, 0.6933], ["N", "8j", 0.2344, 0.3388, 0.6888]], "relaxed_in": "r²SCAN", "starting_structure": "a calculated one from the Alexandria database"}, "values": {"electron_mass_mₑ": 0.31, "electron_masses_by_direction_mₑ": {"along b": 0.11, "at 2° from a": 3.6, "at 2° from the normal to the ab plane": 34}, "electron_density_of_states_mass_mₑ": 2.5, "effective_density_of_conduction_states_at_300_K_per_cm3": 9.7e+19, "distance_to_the_next_conduction_band_of_its_spin_eV": 0.28, "hole_mass_mₑ": 0.47, "hole_masses_by_direction_mₑ": {"along b": 0.16, "at 12° from [101]": "over 50", "at 14° from [10−1]": "over 50"}, "hole_density_of_states_mass_mₑ": 6.3, "effective_density_of_valence_states_at_300_K_per_cm3": 4e+20, "distance_to_the_next_valence_band_of_its_spin_eV": 0.32}, "ground_state": {"method": "r²SCAN", "program": "dft", "energy_above_hull_meV_per_atom": 72, "magnetic_order": "antiferromagnetic"}, "notes_on_the_results": {"notes": ["Spin–orbit coupling, which is left out, takes much of r²SCAN's gap, so the real masses may be far from these, and even several times lighter.", "Holes: 0.16 mₑ along b, 77 at 12° from [101] and over 170 at 14° from [10−1], with a harmonic mean of 0.47. Their density-of-states mass, with all bands and valleys, is 6.33 mₑ. At the edge's own wavevector, the next band of its spin lies 0.77 eV lower. Among the states within 0.1 eV of the edge, that vertical distance falls to about 0.32 eV.", "The gap of these bands, 0.13 eV, is well under HSE06's, 0.96, but HSE06 can overstate the gaps of such compounds, so either may be the nearer.", "The real crystal may be a metal, without these band edges.", "The magnetic cell is twice as large as the crystal's primitive cell. That folds the bands, so the next band can be the same one, brought from another wavevector."]}, "run_times": {"this_property": ["r²SCAN single point with band energies, 7 runs (24 atoms, 144 k-points, spin-polarised): from 46 s (bands at 2 k-points) to 3.8 min (bands at 320 k-points) on 16 vCPUs, summing to 15 min.", "BoltzTraP2, band interpolation and Boltzmann transport (24 atoms, 8 bands, 717 irreducible k-points): 26 s on 4 vCPUs (AMD EPYC).", "Together these used 4.0 vCPU-hours."]}}